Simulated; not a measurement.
{"formula": "SiC", "space_group": "F-43m", "property": "spin–orbit splittings at the band edges", "method": {"name": "r²SCAN with spin–orbit coupling", "program": "dft", "known_error": "In our tests on 11 semiconductors with no atom heavier than tellurium, r²SCAN's split-off energies were typically 5% under the measured ones (in Carrier and Wei, arXiv:cond-mat/0403409), while its gaps are usually too narrow, and its spin splittings have had only one test against measurement (Sakano et al., arXiv:1205.3005)."}, "notes": ["The bands, and so the gap, were made self-consistent with spin–orbit coupling, with no atom moved.", "The remaining notes are on the crystal's structure and ground state.", "The gap in r²SCAN is typically 20 to 30% too narrow, by our tests."], "caution": "The crystal's structure or ground state is in some doubt; see the notes after the results.", "structure": {"cell": {"a": 4.356}, "sites": [["Si", "4a", 0, 0, 0], ["C", "4c", 0.25, 0.25, 0.25]], "relaxed_in": "r²SCAN", "starting_structure": "a measured one from the Crystallography Open Database"}, "values": {"r²SCAN_gap_without_the_coupling_eV": 1.71, "r²SCAN_gap_with_the_coupling_eV": 1.71, "valence_top_at": "Γ", "conduction_bottom_at": "X", "valence_split_off_energy_eV": 0.014, "valence_spin_splitting_meV": 0, "conduction_spin_splitting_meV": 0, "conduction_spin_splitting_coefficient_α_eV_Å": "under 0.05"}, "measured": ["The measured band gap is 2.42 eV, at 2 K, taken here to be of the form with space group F-43m (quoted by Camargo-Martínez and Baquero, arXiv:1206.3780, 2012).", "A measured gap includes the effects of vibrations and of spin–orbit coupling, which usually narrow it, and an optical one is lower again by the exciton's binding. Where the gap is indirect, a value that isn't said to be direct or indirect may be the lowest direct gap.", "Measured: band gap 2.3 eV (β (cubic, 3C)).", "Measured: band gap 2.4 eV (cubic 3C zincblende).", "Measured: band gap 2.4 eV (beta)."], "ground_state": {"method": "r²SCAN", "program": "dft", "energy_above_hull_meV_per_atom": 0, "magnetic_order": "none"}, "notes_on_the_results": {"notes": ["Without the coupling, the valence edge at Γ is a threefold level. With it, the edge there is fourfold, counting spins, and a twofold level lies 14 meV lower, which is the split-off energy.", "Without the coupling, the conduction edge isn't a threefold level that lies clear of the other bands, so it gets no split-off energy.", "Spins at the valence edge: the band's two branches lie within 1 meV of each other. At Γ the level is fourfold, or nearly, so no one Rashba coefficient describes it.", "Spins at the conduction edge: the band's two branches lie within 1 meV of each other. Near X they have no splitting that is linear in k, or one with a coefficient under 0.05 eV Å.", "The remaining notes are on the crystal's structure and ground state.", "One structure of this formula that might lie lower, SiC (space group R3m, with 98 atoms in its primitive cell), went uncalculated, so the energy above the hull may be too low."]}, "run_times": {"this_property": ["r²SCAN+SOC single point with band energies (2 atoms, 432 k-points, with a search for the band edges): 6 s on 4 vCPUs (Intel Xeon)."]}}